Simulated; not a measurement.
{"material": "amorphous Al₀.₈Sc₀.₂O₁.₅ on GaAs", "family": "amorphous insulators on silicon, germanium and other cubic channels", "design": {"channel": "GaAs", "host": "Al", "guest": "Sc", "share": 0.2, "nitrogen": 0}, "what": "one periodic stack of amorphous Al₀.₈Sc₀.₂O₁.₅ and GaAs(001), with two interfaces", "formula": "Al48Ga48Sc12As40O102", "method": "A stack is periodic, with two abrupt interfaces on GaAs(001), and has no native oxide, interlayer, hydrogen or fixed charge. Both of the channel's faces end in Ga. The insulator has just enough extra anions to take the electrons of the faces' cut bonds. The insulator was melted and quenched between the faces by the learned potential PET-MAD, with every mass set to 25 u, under restraints that keep the channel whole, its back bonds free of anions, the anions apart and the film unpolarised. Then r²SCAN relaxed it for up to about eight steps at one k-point, with the channel's inner planes held, and lined up the two sides by the potentials at their atoms. The insulator's edges are medians over 6 cells of the glass alone, which PET-MAD quenched and r²SCAN relaxed. They are from PBE0 with 1/ε∞ of exact exchange, in one snapshot of PET-MAD's zero-point and 300 K vibrations. The channel's edges are HSE06's at r²SCAN's lattice, with the valence edge raised as spin–orbit coupling raises r²SCAN's. The code is our DFT code, but for the channel's lattice and spin–orbit shift and the glass's ε∞, which are VASP's.", "check_against_measurements": {"summary": "This method failed its check, against internal photoemission from one group on 12 channels and photoemission from seven groups on silicon. Between channels, a change in the insulator's conduction edge over the channel's valence edge was 0.68 eV off (root mean square), where 0.5 was allowed and predicting no change gives 0.70. A change of insulator was 0.69 eV off for electrons, against 0.64, and 0.87 for holes, against 0.92. Without silica, both were about twice as far off as predicting no change. Against internal photoemission, the conduction edges of insulators other than silica lay 0.5 eV too low on silicon, on average, and 0.5 eV too high on germanium. Barriers for holes were 0.7 eV too high on average, and Al₂O₃'s and HfO₂'s on silicon 0.9 to 2.3 eV too high. Nine of the alloy channels weren't compared, SiGe among them. The channel's gap, which the barrier for electrons subtracts, is unchecked, as are the density, the permittivity and the bonds.", "properties": {}}, "caveats": ["The potential feels no long-range field, and it sets where the ions near the interface end up, and so the interface's dipole. Melting eight pairs again in r²SCAN moved their mean barriers by up to 0.7 eV, and the standard errors leave that out.", "A stack has a gap if r²SCAN gives it over 0.3 eV at its one k-point. The others are averaged in, and the mean is unsound if they are the majority.", "By our own rule, a cell is partly crystallised if its cations' strongest Bragg peak is over half a perfect crystal's. Glassy ones have 0.15 to 0.4 of it, and some lie between.", "The hybrid's gaps of these glasses can miss those of real films by about 2 eV either way. Silica's is 9.9 eV against a measured 8.9 (Afanas'ev and Stesmans, 2000)."], "against_photoemission": "This very pair wasn't compared. In the check's Al₂O₃ on GaAs, the insulator's conduction edge over the channel's valence edge is 0.12 eV below one group's measured value, and the barrier for holes is 1.19 eV above what follows from that group's gap of the insulator. This design may miss by another amount.", "this_stack": {"electron_barrier_ev": 2.441, "hole_barrier_ev": 3.309, "r2scan_gap_at_one_k_point_ev": 1.863}, "mean_of_all_stacks": {"electron_barrier_ev": 2.319, "hole_barrier_ev": 3.432, "percent_with_a_gap": 100.0}, "partly_crystallised": false, "strongest_bragg_peak_of_the_cations": 0.157, "mean_atom_of_the_channel_faces": {"bonds_to_insulator_anions": 2.062, "bonds_to_insulator_cations": 0.438, "bonds_along_the_face": 0.0, "share_with_under_four_bonds": 0.0}, "largest_force_left_ev_angstrom": 0.07, "quench_ps": 13.8, "structure_from_learned_potential": {"lattice_angstrom": [[11.336, 0.0, 0.0], [0.0, 11.336, 0.0], [0.0, 0.0, 31.752]], "sites_fractional": [["Ga", 0.0296, 0.0059, 0.4456], ["Ga", 0.2385, 0.2263, 0.4455], ["Ga", 0.9608, 0.4664, 0.4508], ["Ga", 0.3104, 0.7964, 0.4509], ["Ga", 0.5183, 0.0095, 0.4408], ["Ga", 0.7509, 0.2392, 0.4351], ["Ga", 0.5272, 0.5015, 0.4513], ["Ga", 0.737, 0.7258, 0.4467], ["As", 0.1239, 0.3772, 0.4079], ["As", 0.3812, 0.129, 0.3999], ["As", 0.1464, 0.8722, 0.4037], ["As", 0.3845, 0.6238, 0.4086], ["As", 0.6259, 0.3768, 0.3992], ["As", 0.8896, 0.1158, 0.3994], ["As", 0.636, 0.8709, 0.4012], ["As", 0.8791, 0.6195, 0.4039], ["Ga", 0.0045, 0.2535, 0.3575], ["Ga", 0.2535, 0.0016, 0.3563], ["Ga", 0.0077, 0.7516, 0.3593], ["Ga", 0.2522, 0.5054, 0.3609], ["Ga", 0.5005, 0.2541, 0.3555], ["Ga", 0.7552, 0.9992, 0.3564], ["Ga", 0.5014, 0.7469, 0.3586], ["Ga", 0.7529, 0.5029, 0.3562], ["As", 0.125, 0.125, 0.3124], ["As", 0.375, 0.375, 0.3124], ["As", 0.125, 0.625, 0.3124], ["As", 0.375, 0.875, 0.3124], ["As", 0.625, 0.125, 0.3124], ["As", 0.875, 0.375, 0.3124], ["As", 0.625, 0.625, 0.3124], ["As", 0.875, 0.875, 0.3124], ["Ga", 0.0, 0.0, 0.2678], ["Ga", 0.25, 0.25, 0.2678], ["Ga", 0.0, 0.5, 0.2678], ["Ga", 0.25, 0.75, 0.2678], ["Ga", 0.5, 0.0, 0.2678], ["Ga", 0.75, 0.25, 0.2678], ["Ga", 0.5, 0.5, 0.2678], ["Ga", 0.75, 0.75, 0.2678], ["As", 0.125, 0.375, 0.2231], ["As", 0.375, 0.125, 0.2231], ["As", 0.125, 0.875, 0.2231], ["As", 0.375, 0.625, 0.2231], ["As", 0.625, 0.375, 0.2231], ["As", 0.875, 0.125, 0.2231], ["As", 0.625, 0.875, 0.2231], ["As", 0.875, 0.625, 0.2231], ["Ga", 0.0, 0.25, 0.1785], ["Ga", 0.25, 0.0, 0.1785], ["Ga", 0.0, 0.75, 0.1785], ["Ga", 0.25, 0.5, 0.1785], ["Ga", 0.5, 0.25, 0.1785], ["Ga", 0.75, 0.0, 0.1785], ["Ga", 0.5, 0.75, 0.1785], ["Ga", 0.75, 0.5, 0.1785], ["As", 0.125, 0.125, 0.1339], ["As", 0.375, 0.375, 0.1339], ["As", 0.125, 0.625, 0.1339], ["As", 0.375, 0.875, 0.1339], ["As", 0.625, 0.125, 0.1339], ["As", 0.875, 0.375, 0.1339], ["As", 0.625, 0.625, 0.1339], ["As", 0.875, 0.875, 0.1339], ["Ga", 0.0018, 0.0008, 0.086], ["Ga", 0.253, 0.2475, 0.0874], ["Ga", 0.0017, 0.4985, 0.0897], ["Ga", 0.2425, 0.759, 0.0895], ["Ga", 0.4961, 0.006, 0.0901], ["Ga", 0.7519, 0.2478, 0.0866], ["Ga", 0.4998, 0.4987, 0.0888], ["Ga", 0.7524, 0.7477, 0.0899], ["As", 0.1235, 0.3765, 0.0422], ["As", 0.392, 0.14, 0.0428], ["As", 0.1286, 0.883, 0.0385], ["As", 0.3737, 0.6343, 0.0497], ["As", 0.6257, 0.3743, 0.0412], ["As", 0.8831, 0.1284, 0.0379], ["As", 0.625, 0.8761, 0.0496], ["As", 0.8844, 0.6283, 0.0447], ["Ga", 0.9949, 0.2758, 0.9903], ["Ga", 0.2909, 0.9966, 0.0004], ["Ga", 0.0107, 0.7403, 0.9952], ["Ga", 0.2323, 0.5328, 0.0065], ["Ga", 0.5357, 0.2477, 0.9851], ["Ga", 0.732, 0.0052, 0.0034], ["Ga", 0.4879, 0.7684, 0.0056], ["Ga", 0.7753, 0.4876, 0.0033], ["Al", 0.9427, 0.0301, 0.756], ["O", 0.7592, 0.1947, 0.8124], ["Al", 0.6373, 0.4791, 0.711], ["Al", 0.0692, 0.9085, 0.6703], ["O", 0.1551, 0.5007, 0.8054], ["Al", 0.8203, 0.8207, 0.9173], ["Sc", 0.6519, 0.6639, 0.5311], ["O", 0.0192, 0.0363, 0.7066], ["Sc", 0.2506, 0.6356, 0.5501], ["Al", 0.2636, 0.8242, 0.7469], ["O", 0.725, 0.5165, 0.947], ["Al", 0.0072, 0.2687, 0.7738], ["Al", 0.6221, 0.6172, 0.9258], ["O", 0.8273, 0.1227, 0.6085], ["Al", 0.5128, 0.4897, 0.8435], ["O", 0.704, 0.231, 0.6824], ["O", 0.2652, 0.7361, 0.7923], ["O", 0.0146, 0.5764, 0.7356], ["O", 0.6797, 0.3446, 0.6024], ["O", 0.7511, 0.9887, 0.5317], ["Al", 0.5106, 0.739, 0.708], ["O", 0.1297, 0.6374, 0.9762], ["O", 0.2914, 0.2441, 0.5024], ["O", 0.9272, 0.3757, 0.5708], ["Al", 0.3765, 0.3584, 0.5271], ["O", 0.5418, 0.7787, 0.6546], ["Al", 0.1941, 0.1273, 0.5228], ["O", 0.2809, 0.7544, 0.5054], ["Al", 0.4697, 0.0071, 0.8553], ["Al", 0.2691, 0.2519, 0.6563], ["O", 0.8531, 0.7383, 0.7295], ["O", 0.5735, 0.1199, 0.7475], ["O", 0.9092, 0.8496, 0.5729], ["O", 0.5572, 0.9962, 0.8092], ["Sc", 0.5303, 0.202, 0.694], ["O", 0.0849, 0.2578, 0.9434], ["O", 0.4158, 0.9152, 0.4723], ["O", 0.0957, 0.1638, 0.563], ["O", 0.5139, 0.3848, 0.6948], ["O", 0.3243, 0.1711, 0.6118], ["Sc", 0.9768, 0.2251, 0.6052], ["Al", 0.7556, 0.8312, 0.7591], ["Sc", 0.2175, 0.7985, 0.8537], ["Al", 0.4642, 0.1382, 0.5878], ["O", 0.2898, 0.0448, 0.9426], ["O", 0.2881, 0.475, 0.5398], ["Sc", 0.7574, 0.4032, 0.8153], ["O", 0.448, 0.1551, 0.8757], ["Sc", 0.2986, 0.2001, 0.911], ["Al", 0.0529, 0.2725, 0.8901], ["O", 0.3432, 0.9631, 0.7508], ["Al", 0.997, 0.7439, 0.6032], ["Al", 0.2228, 0.6528, 0.9313], ["Al", 0.1333, 0.4718, 0.7098], ["O", 0.8065, 0.3285, 0.8804], ["Al", 0.6339, 0.0206, 0.9272], ["O", 0.274, 0.5402, 0.7303], ["O", 0.9567, 0.1489, 0.874], ["O", 0.1241, 0.7989, 0.7189], ["O", 0.5664, 0.1427, 0.6308], ["Sc", 0.1843, 0.0483, 0.6065], ["O", 0.5548, 0.0806, 0.5437], ["O", 0.6351, 0.5615, 0.822], ["O", 0.4882, 0.9902, 0.69], ["O", 0.9644, 0.9297, 0.4875], ["O", 0.7819, 0.7759, 0.8093], ["O", 0.5168, 0.9443, 0.9051], ["Al", 0.3341, 0.0237, 0.6976], ["Al", 0.862, 0.8807, 0.5213], ["Al", 0.7585, 0.3728, 0.9297], ["O", 0.533, 0.5911, 0.7199], ["Al", 0.6126, 0.3591, 0.5486], ["Al", 0.6233, 0.9459, 0.5655], ["O", 0.8577, 0.3577, 0.9732], ["O", 0.7152, 0.7078, 0.8939], ["O", 0.475, 0.2888, 0.5631], ["O", 0.0676, 0.4163, 0.8696], ["O", 0.0912, 0.3189, 0.729], ["Al", 0.0737, 0.0715, 0.8456], ["O", 0.202, 0.6175, 0.8784], ["O", 0.9255, 0.7623, 0.9495], ["O", 0.2668, 0.0088, 0.5482], ["O", 0.724, 0.2613, 0.5256], ["Al", 0.2173, 0.4726, 0.8573], ["O", 0.5109, 0.5247, 0.8998], ["O", 0.223, 0.9728, 0.6659], ["Al", 0.3992, 0.4388, 0.9272], ["O", 0.7503, 0.5282, 0.6743], ["O", 0.8927, 0.6051, 0.6042], ["Sc", 0.2241, 0.6878, 0.667], ["O", 0.5695, 0.8187, 0.5401], ["O", 0.7455, 0.9326, 0.9482], ["Sc", 0.9111, 0.6293, 0.683], ["Al", 0.7081, 0.2086, 0.6278], ["Al", 0.3637, 0.9121, 0.9232], ["O", 0.0937, 0.5673, 0.6651], ["O", 0.7194, 0.4831, 0.5395], ["O", 0.681, 0.1174, 0.8863], ["O", 0.5812, 0.348, 0.8423], ["O", 0.6179, 0.304, 0.9321], ["O", 0.4721, 0.9603, 0.5972], ["Al", 0.2764, 0.579, 0.7847], ["O", 0.3391, 0.9279, 0.8609], ["Al", 0.5078, 0.9724, 0.7517], ["O", 0.8525, 0.3433, 0.4661], ["Al", 0.4767, 0.6764, 0.6179], ["Al", 0.0014, 0.7297, 0.7567], ["O", 0.0147, 0.6923, 0.8135], ["Sc", 0.3893, 0.8735, 0.5402], ["O", 0.0346, 0.1214, 0.7936], ["Al", 0.9774, 0.5274, 0.5631], ["O", 0.0892, 0.9175, 0.8463], ["Al", 0.5762, 0.2425, 0.8822], ["O", 0.735, 0.398, 0.7448], ["O", 0.9209, 0.2954, 0.6665], ["O", 0.371, 0.7311, 0.5821], ["Al", 0.8146, 0.3003, 0.7096], ["Al", 0.3893, 0.4861, 0.692], ["O", 0.1222, 0.2021, 0.649], ["Al", 0.7453, 0.6575, 0.8411], ["O", 0.1372, 0.1119, 0.4704], ["O", 0.2661, 0.396, 0.6736], ["O", 0.5587, 0.6933, 0.9645], ["O", 0.309, 0.3788, 0.8875], ["O", 0.903, 0.1988, 0.7386], ["O", 0.5965, 0.8372, 0.7419], ["O", 0.1337, 0.7924, 0.6288], ["O", 0.0791, 0.643, 0.5661], ["O", 0.6991, 0.931, 0.6162], ["O", 0.6105, 0.0991, 0.975], ["O", 0.9274, 0.8115, 0.6527], ["Al", 0.6789, 0.088, 0.7863], ["O", 0.2617, 0.7957, 0.9187], ["O", 0.3744, 0.5175, 0.8214], ["Al", 0.0012, 0.5152, 0.8241], ["O", 0.3968, 0.882, 0.9796], ["O", 0.7821, 0.9911, 0.7615], ["O", 0.9479, 0.5033, 0.508], ["O", 0.9735, 0.8855, 0.7762], ["O", 0.6175, 0.6272, 0.4699], ["O", 0.382, 0.5926, 0.6504], ["O", 0.6426, 0.1202, 0.4605], ["O", 0.315, 0.5415, 0.9544], ["O", 0.5987, 0.6094, 0.5926], ["O", 0.9391, 0.3802, 0.8001], ["Al", 0.9461, 0.8341, 0.8294], ["Al", 0.8106, 0.1794, 0.8639], ["Al", 0.8359, 0.3827, 0.5215], ["O", 0.507, 0.4145, 0.5007], ["Sc", 0.7367, 0.5103, 0.6111], ["Al", 0.8652, 0.9525, 0.6155], ["O", 0.1702, 0.1789, 0.8674], ["O", 0.8519, 0.5449, 0.8402], ["O", 0.3571, 0.7644, 0.7091], ["O", 0.8719, 0.8881, 0.8728], ["Al", 0.5561, 0.934, 0.6435], ["O", 0.7876, 0.7534, 0.5021], ["Al", 0.679, 0.1177, 0.514], ["O", 0.3474, 0.1768, 0.6966], ["O", 0.4028, 0.3027, 0.9555], ["O", 0.0154, 0.0037, 0.6251], ["Al", 0.0254, 0.1991, 0.6941]]}, "structure_after_r2scan": {"lattice_angstrom": [[11.336, 0.0, 0.0], [0.0, 11.336, 0.0], [0.0, 0.0, 31.752]], "sites_fractional": [["Ga", 0.0206, 0.0071, 0.4455], ["Ga", 0.2304, 0.2269, 0.4452], ["Ga", 0.9536, 0.4664, 0.4516], ["Ga", 0.3018, 0.7977, 0.4504], ["Ga", 0.5107, 0.0087, 0.441], ["Ga", 0.7448, 0.2391, 0.4358], ["Ga", 0.519, 0.5021, 0.4508], ["Ga", 0.7299, 0.7251, 0.4469], ["As", 0.1184, 0.3783, 0.408], ["As", 0.3755, 0.1299, 0.4003], ["As", 0.1399, 0.8737, 0.4037], ["As", 0.3785, 0.6251, 0.4083], ["As", 0.6217, 0.3772, 0.3995], ["As", 0.8838, 0.1171, 0.3994], ["As", 0.6312, 0.8711, 0.4016], ["As", 0.8744, 0.6199, 0.4044], ["Ga", 0.0026, 0.2526, 0.3576], ["Ga", 0.2512, 0.0003, 0.3564], ["Ga", 0.0049, 0.7505, 0.3594], ["Ga", 0.2499, 0.5042, 0.3607], ["Ga", 0.4986, 0.2523, 0.3556], ["Ga", 0.7522, 0.9975, 0.3565], ["Ga", 0.4993, 0.7457, 0.3586], ["Ga", 0.7512, 0.5017, 0.3565], ["As", 0.125, 0.125, 0.3124], ["As", 0.375, 0.375, 0.3124], ["As", 0.125, 0.625, 0.3124], ["As", 0.375, 0.875, 0.3124], ["As", 0.625, 0.125, 0.3124], ["As", 0.875, 0.375, 0.3124], ["As", 0.625, 0.625, 0.3124], ["As", 0.875, 0.875, 0.3124], ["Ga", 0.0, 0.0, 0.2678], ["Ga", 0.25, 0.25, 0.2678], ["Ga", 0.0, 0.5, 0.2678], ["Ga", 0.25, 0.75, 0.2678], ["Ga", 0.5, 0.0, 0.2678], ["Ga", 0.75, 0.25, 0.2678], ["Ga", 0.5, 0.5, 0.2678], ["Ga", 0.75, 0.75, 0.2678], ["As", 0.125, 0.375, 0.2231], ["As", 0.375, 0.125, 0.2231], ["As", 0.125, 0.875, 0.2231], ["As", 0.375, 0.625, 0.2231], ["As", 0.625, 0.375, 0.2231], ["As", 0.875, 0.125, 0.2231], ["As", 0.625, 0.875, 0.2231], ["As", 0.875, 0.625, 0.2231], ["Ga", 0.0, 0.25, 0.1785], ["Ga", 0.25, 0.0, 0.1785], ["Ga", 0.0, 0.75, 0.1785], ["Ga", 0.25, 0.5, 0.1785], ["Ga", 0.5, 0.25, 0.1785], ["Ga", 0.75, 0.0, 0.1785], ["Ga", 0.5, 0.75, 0.1785], ["Ga", 0.75, 0.5, 0.1785], ["As", 0.125, 0.125, 0.1339], ["As", 0.375, 0.375, 0.1339], ["As", 0.125, 0.625, 0.1339], ["As", 0.375, 0.875, 0.1339], ["As", 0.625, 0.125, 0.1339], ["As", 0.875, 0.375, 0.1339], ["As", 0.625, 0.625, 0.1339], ["As", 0.875, 0.875, 0.1339], ["Ga", 0.0002, 0.0012, 0.086], ["Ga", 0.2522, 0.2482, 0.0873], ["Ga", 0.0012, 0.4981, 0.0895], ["Ga", 0.2414, 0.7593, 0.0895], ["Ga", 0.496, 0.006, 0.0898], ["Ga", 0.7509, 0.248, 0.0863], ["Ga", 0.5002, 0.4978, 0.0889], ["Ga", 0.7515, 0.7478, 0.0901], ["As", 0.1211, 0.3745, 0.0418], ["As", 0.3894, 0.1391, 0.0425], ["As", 0.1249, 0.8815, 0.0386], ["As", 0.3722, 0.6328, 0.0501], ["As", 0.6216, 0.3723, 0.0409], ["As", 0.8795, 0.1267, 0.0375], ["As", 0.6221, 0.8733, 0.0493], ["As", 0.88, 0.6261, 0.0449], ["Ga", 0.9902, 0.2739, 0.99], ["Ga", 0.2856, 0.9952, 0.0008], ["Ga", 0.0045, 0.7383, 0.9958], ["Ga", 0.2285, 0.5331, 0.0074], ["Ga", 0.5293, 0.2445, 0.9846], ["Ga", 0.7276, 0.0031, 0.0031], ["Ga", 0.4829, 0.767, 0.0054], ["Ga", 0.7709, 0.4858, 0.0032], ["Al", 0.9282, 0.029, 0.7555], ["O", 0.7459, 0.1922, 0.8121], ["Al", 0.622, 0.4775, 0.7106], ["Al", 0.0526, 0.9108, 0.6695], ["O", 0.1432, 0.5005, 0.8057], ["Al", 0.8127, 0.8153, 0.9175], ["Sc", 0.6387, 0.6643, 0.5308], ["O", 0.0031, 0.0359, 0.7059], ["Sc", 0.2341, 0.6375, 0.549], ["Al", 0.2496, 0.8222, 0.7465], ["O", 0.7175, 0.5132, 0.9474], ["Al", 0.9941, 0.2674, 0.773], ["Al", 0.6145, 0.6133, 0.9257], ["O", 0.81, 0.1234, 0.6076], ["Al", 0.5013, 0.4875, 0.8434], ["O", 0.689, 0.2285, 0.6822], ["O", 0.2549, 0.7348, 0.7922], ["O", 0.0008, 0.5751, 0.7344], ["O", 0.6645, 0.3457, 0.6022], ["O", 0.7364, 0.9885, 0.5313], ["Al", 0.4955, 0.7375, 0.7071], ["O", 0.1256, 0.6374, 0.9779], ["O", 0.2803, 0.246, 0.5023], ["O", 0.9132, 0.3784, 0.5715], ["Al", 0.3645, 0.3612, 0.5267], ["O", 0.5253, 0.7769, 0.6536], ["Al", 0.1818, 0.1299, 0.5224], ["O", 0.2684, 0.7552, 0.5045], ["Al", 0.4607, 0.0057, 0.8558], ["Al", 0.2545, 0.2517, 0.656], ["O", 0.839, 0.7364, 0.7293], ["O", 0.5583, 0.1176, 0.7472], ["O", 0.8941, 0.8526, 0.5728], ["O", 0.5447, 0.9937, 0.809], ["Sc", 0.5148, 0.2011, 0.6937], ["O", 0.0784, 0.2545, 0.9428], ["O", 0.4068, 0.9151, 0.4721], ["O", 0.0822, 0.1652, 0.5625], ["O", 0.4982, 0.3836, 0.6946], ["O", 0.3092, 0.1719, 0.6113], ["Sc", 0.9617, 0.2236, 0.6049], ["Al", 0.7414, 0.8296, 0.7587], ["Sc", 0.2094, 0.7979, 0.8541], ["Al", 0.4488, 0.1402, 0.5871], ["O", 0.283, 0.0438, 0.9434], ["O", 0.275, 0.4777, 0.5388], ["Sc", 0.7453, 0.4021, 0.8147], ["O", 0.4403, 0.1532, 0.8767], ["Sc", 0.2889, 0.1986, 0.9112], ["Al", 0.0447, 0.2699, 0.8893], ["O", 0.329, 0.9613, 0.7504], ["Al", 0.9811, 0.7474, 0.6031], ["Al", 0.2154, 0.6511, 0.9319], ["Al", 0.121, 0.4707, 0.7084], ["O", 0.796, 0.3254, 0.8803], ["Al", 0.6278, 0.0168, 0.9271], ["O", 0.2609, 0.5384, 0.7305], ["O", 0.9479, 0.1472, 0.8731], ["O", 0.1101, 0.7974, 0.7188], ["O", 0.5493, 0.1454, 0.6303], ["Sc", 0.169, 0.0493, 0.606], ["O", 0.5415, 0.0828, 0.5434], ["O", 0.623, 0.5599, 0.8219], ["O", 0.4731, 0.989, 0.6893], ["O", 0.9529, 0.9327, 0.4875], ["O", 0.7676, 0.7756, 0.809], ["O", 0.5089, 0.942, 0.9055], ["Al", 0.319, 0.0229, 0.6973], ["Al", 0.8492, 0.8826, 0.5209], ["Al", 0.7521, 0.3697, 0.9301], ["O", 0.5176, 0.5898, 0.719], ["Al", 0.5995, 0.3614, 0.5482], ["Al", 0.6083, 0.947, 0.565], ["O", 0.8522, 0.3559, 0.9737], ["O", 0.7067, 0.7045, 0.8939], ["O", 0.4617, 0.2911, 0.5629], ["O", 0.0567, 0.4142, 0.8695], ["O", 0.0771, 0.3181, 0.7282], ["Al", 0.0646, 0.0702, 0.8444], ["O", 0.1911, 0.6162, 0.8792], ["O", 0.9165, 0.7563, 0.9505], ["O", 0.253, 0.0102, 0.5478], ["O", 0.7114, 0.2633, 0.5253], ["Al", 0.2057, 0.4718, 0.8573], ["O", 0.5022, 0.5215, 0.9], ["O", 0.2067, 0.974, 0.6659], ["Al", 0.3896, 0.4367, 0.9272], ["O", 0.7357, 0.5262, 0.6741], ["O", 0.8774, 0.6081, 0.6047], ["Sc", 0.2088, 0.6903, 0.6657], ["O", 0.5553, 0.8182, 0.5403], ["O", 0.7395, 0.9288, 0.9484], ["Sc", 0.8964, 0.6287, 0.6825], ["Al", 0.6916, 0.2092, 0.6274], ["Al", 0.3562, 0.9107, 0.9236], ["O", 0.0811, 0.5681, 0.664], ["O", 0.708, 0.4845, 0.5395], ["O", 0.6734, 0.1146, 0.8864], ["O", 0.57, 0.3464, 0.8428], ["O", 0.6121, 0.2995, 0.9328], ["O", 0.457, 0.9611, 0.5965], ["Al", 0.2646, 0.5774, 0.7846], ["O", 0.3297, 0.9277, 0.8619], ["Al", 0.4935, 0.9705, 0.7513], ["O", 0.8471, 0.3422, 0.4667], ["Al", 0.46, 0.6747, 0.6168], ["Al", 0.9882, 0.7281, 0.7558], ["O", 0.0018, 0.6901, 0.8124], ["Sc", 0.3752, 0.8737, 0.5397], ["O", 0.0221, 0.1198, 0.7928], ["Al", 0.9619, 0.5305, 0.5636], ["O", 0.0807, 0.9161, 0.8452], ["Al", 0.569, 0.2403, 0.8825], ["O", 0.7196, 0.3958, 0.7444], ["O", 0.9052, 0.2929, 0.666], ["O", 0.3532, 0.7316, 0.582], ["Al", 0.7995, 0.2986, 0.7091], ["Al", 0.3746, 0.486, 0.6916], ["O", 0.1078, 0.2024, 0.6486], ["Al", 0.7335, 0.656, 0.8405], ["O", 0.1278, 0.1141, 0.4697], ["O", 0.2513, 0.3957, 0.6735], ["O", 0.5534, 0.6898, 0.9648], ["O", 0.2965, 0.3782, 0.8882], ["O", 0.8886, 0.1982, 0.7384], ["O", 0.5819, 0.8352, 0.7414], ["O", 0.1173, 0.7964, 0.6284], ["O", 0.0635, 0.646, 0.5665], ["O", 0.6831, 0.932, 0.616], ["O", 0.6058, 0.0953, 0.9753], ["O", 0.9122, 0.8162, 0.6525], ["Al", 0.6648, 0.0864, 0.7857], ["O", 0.2542, 0.7942, 0.9193], ["O", 0.3622, 0.5162, 0.8219], ["Al", 0.989, 0.513, 0.8237], ["O", 0.3907, 0.8808, 0.9803], ["O", 0.7681, 0.9895, 0.7608], ["O", 0.9359, 0.5053, 0.5085], ["O", 0.9596, 0.8845, 0.7757], ["O", 0.61, 0.627, 0.4692], ["O", 0.3658, 0.5919, 0.6498], ["O", 0.6348, 0.1204, 0.4601], ["O", 0.3091, 0.5409, 0.9551], ["O", 0.5814, 0.6071, 0.5916], ["O", 0.9267, 0.3783, 0.7999], ["Al", 0.9364, 0.8319, 0.8286], ["Al", 0.8015, 0.1774, 0.8631], ["Al", 0.8246, 0.384, 0.5215], ["O", 0.4961, 0.418, 0.5009], ["Sc", 0.7215, 0.5107, 0.6108], ["Al", 0.849, 0.9555, 0.6149], ["O", 0.1618, 0.1762, 0.8668], ["O", 0.8398, 0.5432, 0.8395], ["O", 0.3423, 0.7635, 0.7084], ["O", 0.8661, 0.8818, 0.8732], ["Al", 0.5396, 0.9319, 0.6427], ["O", 0.7767, 0.7538, 0.5026], ["Al", 0.6665, 0.1192, 0.5141], ["O", 0.3319, 0.1759, 0.6963], ["O", 0.3956, 0.3005, 0.9552], ["O", 0.9989, 0.0088, 0.6244], ["Al", 0.0106, 0.1983, 0.6934]]}, "definitions": "The barrier for holes is the channel's valence edge less the insulator's, and that for electrons is the insulator's conduction edge less the channel's. By our own rule, the glass's valence edge passes over one filled level for every 20 anions, which in oxides usually puts it 0.2 to 0.7 eV under the highest, and with nitrogen can put it further. Its conduction edge passes over up to as many empty levels that are spread over fewer than ten atoms.", "run_times": ["r²SCAN and HSE06 on the channel's crystal in our DFT code (8 atoms): 46 s on 16 vCPUs (Intel Xeon).", "melt, quench and vibrations of the glass with PET-MAD, 6 runs (125 atoms): 2,991 to 3,122 s each on 4 vCPUs (AMD EPYC).", "r²SCAN relaxation of the glass in our DFT code, 6 runs (125 atoms): 108 to 453 s each on 16 vCPUs (AMD EPYC, Intel Xeon).", "levels of the glass in our DFT code, once with HSE06 and twice with dielectric-dependent PBE0, 6 runs (125 atoms): 178 to 411 s each on 16 vCPUs (AMD EPYC, Intel Xeon).", "melt and quench of the insulator on the channel with PET-MAD, 10 runs (250 atoms): 623 to 1,320 s each on 16 vCPUs (AMD EPYC, Intel Xeon).", "r²SCAN relaxation of the stack in our DFT code, 10 runs (250 atoms): 153 to 406 s each on 16 vCPUs (AMD EPYC, Intel Xeon)."]}